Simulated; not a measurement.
{"material": "amorphous SiO₂/largely crystalline HfO₂ with an oxide layer of 50% Mo and 50% P", "family": "dipole layers between amorphous silica and largely crystalline hafnia", "design": {"dopant": "Mo", "codopant": "P", "share": 50}, "added_cations_1e14_per_cm2": {"Mo": 3.63, "P": 3.63}, "method": "Learned potentials made this structure. NEP89 quenched the two films, and PET-MAD relaxed them, and then, with every mass set to 25 u, melted the middle of the stack at 5000 K, held it at 3200 K for 4.5 ps, cooled it to 1400 K in 9 ps and then to 100 K, and relaxed it. r²SCAN at 500 eV (PAW, Γ point, dipole correction) then relaxed it for up to 12 steps, towards 0.12 eV/Å. Atoms tagged 0 stayed where the potentials put them, and those tagged 2 moved as one body. The undoped stacks' and crystalline oxides' values were calculated beforehand in the DFT code, with the same PAW files. A threshold shift is the vacuum step of a blank, which is the same stack with a layer of HfO₂, less this stack's. In trials with P alone, no chain of bonds joined the silica to the hafnia in 3 of 16 cells. The shift of such a cell is that of two separate faces with the oxide between them, and not of a bonded gate stack.", "check_against_measurements": "This method missed its check: for six elements, differences between mean shifts were 0.32 V off, where 0.25 was allowed and predicting no change gives 0.44. That supports a large change's direction, and not its size. The other quantities are unchecked. No measured shift was compared for Mo. No measured shift was compared for P.", "limits": "There is no silicon channel, gate metal or fixed charge, and the layer was put at the interface by hand. The potentials have no explicit long-range electrostatics. PET-MAD's energies favour large dipoles more than r²SCAN's do, so it probably exaggerates differences between layers. The slab's free faces can set its gap. The melt's height is fixed by an assumed volume for each oxide, which the added thickness mostly repeats.", "note": "This is one small glass. Its step scatters from glass to glass by 0.6 to 1.2 V, depending on the layer, so only the mean of many is a prediction. A state's shares are as the DFT code divides it among the atoms, and another division would give other shares.", "zero_of_the_shifts": "The blank only adds HfO₂ to HfO₂, which should shift nothing, yet its vacuum step lies 0.26 ± 0.05 V from that of the stack with no layer, for an unknown cause. So the zero of these shifts is unsure by about that much, and those from the blank were mostly more negative than the measured ones.", "threshold_shift_of_all_cells_V": {"mean": -0.335, "standard_error": 0.084, "cells": 124, "mean_from_the_stack_with_no_layer": -0.061}, "r2SCAN": {"vacuum_step_hafnia_less_silica_eV": -1.606, "slab_gap_eV": 1.912, "highest_filled_state_shares": {"O": 0.94, "Si": 0.0, "Hf": 0.01, "P": 0.05, "Mo": 0.0}, "lowest_empty_state_shares": {"O": 0.4, "Si": 0.0, "Hf": 0.02, "P": 0.01, "Mo": 0.57}, "threshold_shift_V": 0.106, "largest_force_left_eV_per_angstrom": 0.1, "dopants": {"Mo": {"effective_coordination_number": 3.81, "oxygen_bond_angstrom": 1.781, "share_of_its_oxygens_on_Si": 0.18, "share_of_its_oxygens_on_Hf": 0.24}, "P": {"effective_coordination_number": 3.89, "oxygen_bond_angstrom": 1.534, "share_of_its_oxygens_on_Si": 0.07, "share_of_its_oxygens_on_Hf": 0.33}}, "Si_O_Si_bridges": 46, "oxygens_on_one_Si": 4, "O_O_bonds": 0}, "structure_from_the_learned_potentials": {"cell_angstrom": [10.5, 10.5, 31.0], "elements": "O Si O O O O Si O O O Si O O O Si O O Si O Si O Si O O O Si O Si Si O Si Si O O O O Si O O O O O Si O O O O O Si Si Si Si O O O O O O O O Si O O Si Si Si O O Si O Si O O Hf O Hf Hf Hf Hf O Hf O Hf Hf O O Hf O Hf O Hf O Hf O O Hf O O O Hf O Hf O O O O O O O O O O Hf O O O O O O O O O O O Hf Hf Hf O Hf O O Hf O O O O Hf O Hf O Hf O O O O O O O O P Mo P Mo O P Mo Mo O O O O O O O O O O O O O O O P O", "tags": "010100001001101001000101011101000010001111011110110101011011111010010011112211221221121212112222111112212221122121222111122212211112121112222121111111111111111111111111111111", "positions_angstrom": [[2.121, 7.28, 5.42], [6.737, 8.878, 10.068], [10.264, 1.556, 8.155], [5.098, 3.524, 13.102], [2.691, 8.242, 7.909], [8.355, 8.876, 6.974], [4.831, 10.38, 6.304], [0.05, 10.174, 6.194], [8.572, 2.152, 14.195], [6.27, 8.581, 8.542], [0.687, 0.964, 6.931], [3.058, 9.122, 11.544], [1.197, 2.715, 10.276], [10.127, 7.461, 5.791], [1.6, 8.419, 11.376], [0.096, 8.623, 8.207], [5.405, 4.219, 6.57], [5.682, 4.651, 10.137], [1.073, 3.748, 7.76], [0.381, 2.865, 8.914], [3.674, 9.359, 5.725], [8.799, 4.399, 10.598], [3.021, 3.514, 5.897], [8.175, 9.686, 10.211], [0.8, 4.905, 5.436], [4.091, 4.633, 12.444], [4.946, 5.474, 11.346], [5.396, 2.328, 12.005], [0.868, 6.426, 6.004], [5.364, 3.059, 10.512], [1.425, 3.586, 6.184], [3.498, 0.993, 8.526], [4.831, 1.484, 5.829], [4.603, 10.494, 7.896], [4.439, 1.025, 12.223], [6.742, 6.724, 6.812], [9.913, 8.779, 6.744], [4.023, 2.496, 8.128], [3.307, 0.666, 10.048], [0.921, 4.787, 12.255], [9.203, 0.613, 12.176], [9.227, 5.925, 11.022], [6.857, 8.356, 7.056], [3.189, 5.596, 13.375], [1.362, 7.417, 12.63], [9.617, 3.819, 9.355], [7.009, 7.46, 10.837], [1.055, 6.288, 7.622], [1.582, 5.932, 13.224], [8.251, 6.99, 11.769], [1.317, 7.613, 8.512], [9.322, 9.695, 11.4], [0.813, 2.128, 5.781], [0.404, 9.497, 11.07], [2.126, 0.716, 7.674], [6.88, 1.752, 12.241], [3.085, 3.655, 11.63], [6.137, 9.443, 6.06], [7.281, 4.627, 10.156], [1.565, 7.414, 10.081], [4.087, 10.316, 11.188], [8.949, 3.311, 11.814], [0.898, 5.904, 14.709], [5.452, 5.758, 7.183], [8.423, 1.975, 12.571], [3.242, 7.932, 6.392], [4.287, 6.706, 6.576], [5.51, 9.673, 10.753], [4.372, 2.923, 6.585], [5.309, 5.519, 8.79], [1.522, 3.346, 11.74], [6.284, 5.9, 15.822], [5.671, 1.534, 20.662], [7.856, 5.875, 20.052], [2.502, 3.331, 23.559], [4.252, 4.745, 24.045], [3.932, 6.386, 19.379], [9.458, 3.246, 21.404], [4.252, 9.992, 24.058], [6.006, 5.857, 23.765], [5.886, 8.128, 21.474], [9.501, 3.328, 23.563], [0.752, 4.743, 24.045], [2.363, 8.311, 21.469], [0.406, 5.684, 17.76], [2.502, 0.605, 23.762], [9.449, 8.43, 21.437], [4.251, 8.619, 25.53], [0.872, 0.432, 20.214], [7.748, 3.37, 25.518], [4.256, 0.211, 20.101], [5.018, 9.065, 16.131], [9.503, 2.077, 25.147], [2.501, 8.579, 23.575], [4.248, 3.373, 25.516], [0.753, 9.991, 24.058], [2.872, 1.708, 20.352], [7.752, 7.264, 21.613], [2.452, 9.712, 20.048], [0.648, 5.89, 20.124], [4.337, 0.076, 18.117], [7.754, 4.743, 24.048], [0.752, 6.177, 25.576], [7.751, 9.736, 22.001], [4.252, 0.934, 25.575], [5.999, 3.333, 23.561], [6.0, 8.58, 23.575], [0.587, 2.106, 21.27], [7.736, 4.601, 21.869], [0.753, 0.933, 25.577], [0.755, 3.372, 25.516], [9.444, 10.046, 20.102], [2.502, 7.324, 25.154], [4.322, 4.088, 21.821], [7.758, 6.177, 25.579], [9.502, 0.6, 23.767], [6.004, 0.606, 23.765], [2.502, 4.759, 19.868], [9.517, 4.582, 19.905], [7.422, 5.905, 18.004], [0.636, 7.205, 21.725], [9.503, 5.855, 23.761], [9.5, 8.577, 23.574], [4.252, 6.178, 25.574], [6.158, 3.269, 21.46], [7.751, 9.991, 24.06], [6.002, 2.081, 25.146], [0.734, 4.558, 21.859], [2.451, 3.389, 21.334], [7.874, 1.99, 21.737], [2.976, 1.668, 14.966], [2.503, 2.082, 25.144], [4.249, 9.665, 21.92], [2.501, 5.857, 23.76], [9.469, 7.136, 19.799], [2.078, 7.231, 19.647], [7.592, 0.437, 20.424], [7.752, 0.932, 25.58], [9.504, 7.323, 25.154], [0.752, 8.618, 25.53], [6.004, 7.326, 25.156], [4.011, 7.158, 21.374], [7.747, 8.617, 25.532], [8.816, 2.465, 16.677], [6.884, 1.128, 18.267], [1.73, 10.246, 13.559], [8.928, 2.092, 19.448], [5.896, 6.492, 20.112], [0.882, 0.236, 18.199], [1.142, 9.877, 16.981], [7.708, 2.613, 18.176], [9.276, 3.085, 15.255], [0.831, 6.697, 16.422], [9.266, 7.051, 15.689], [6.272, 5.253, 17.237], [7.758, 6.709, 14.904], [1.48, 1.217, 14.357], [0.255, 2.789, 15.205], [4.169, 8.121, 18.346], [2.625, 9.504, 16.752], [0.581, 0.154, 15.807], [6.615, 3.749, 17.02], [0.732, 9.77, 21.922], [8.78, 4.48, 15.168], [6.108, 9.522, 20.041], [2.498, 6.794, 16.591], [6.925, 3.736, 19.544], [1.124, 2.222, 12.793], [7.172, 8.245, 14.682], [0.424, 8.497, 17.066], [4.889, 5.347, 17.846], [7.793, 6.185, 13.122], [4.174, 9.273, 17.295], [8.984, 8.348, 12.269]]}, "structure_after_r2SCAN": {"cell_angstrom": [10.5, 10.5, 31.0], "elements": "O Si O O O O Si O O O Si O O O Si O O Si O Si O Si O O O Si O Si Si O Si Si O O O O Si O O O O O Si O O O O O Si Si Si Si O O O O O O O O Si O O Si Si Si O O Si O Si O O Hf O Hf Hf Hf Hf O Hf O Hf Hf O O Hf O Hf O Hf O Hf O O Hf O O O Hf O Hf O O O O O O O O O O Hf O O O O O O O O O O O Hf Hf Hf O Hf O O Hf O O O O Hf O Hf O Hf O O O O O O O O P Mo P Mo O P Mo Mo O O O O O O O O O O O O O O O P O", "tags": "010100001001101001000101011101000010001111011110110101011011111010010011112211221221121212112222111112212221122121222111122212211112121112222121111111111111111111111111111111", "positions_angstrom": [[2.121, 7.28, 5.42], [6.713, 8.853, 10.075], [10.264, 1.556, 8.155], [5.114, 3.504, 13.084], [2.691, 8.242, 7.909], [8.355, 8.876, 6.974], [4.831, 10.38, 6.304], [0.05, 10.174, 6.194], [8.456, 2.096, 14.164], [6.27, 8.581, 8.542], [0.687, 0.964, 6.931], [3.027, 9.121, 11.557], [1.181, 2.708, 10.288], [10.127, 7.461, 5.791], [1.59, 8.387, 11.387], [0.096, 8.623, 8.207], [5.405, 4.219, 6.57], [5.654, 4.642, 10.135], [1.073, 3.748, 7.76], [0.381, 2.865, 8.914], [3.674, 9.359, 5.725], [8.783, 4.374, 10.603], [3.021, 3.514, 5.897], [8.159, 9.644, 10.233], [0.8, 4.905, 5.436], [4.075, 4.6, 12.457], [4.896, 5.453, 11.341], [5.38, 2.315, 11.969], [0.868, 6.426, 6.004], [5.306, 3.053, 10.484], [1.425, 3.586, 6.184], [3.498, 0.993, 8.526], [4.831, 1.484, 5.829], [4.603, 10.494, 7.896], [4.423, 1.019, 12.216], [6.742, 6.724, 6.812], [9.913, 8.779, 6.744], [4.023, 2.496, 8.128], [3.299, 0.648, 10.043], [0.906, 4.776, 12.268], [9.18, 0.568, 12.196], [9.197, 5.904, 11.034], [6.857, 8.356, 7.056], [3.173, 5.553, 13.405], [1.37, 7.395, 12.651], [9.61, 3.815, 9.354], [6.971, 7.427, 10.83], [1.055, 6.288, 7.622], [1.576, 5.908, 13.241], [8.198, 6.95, 11.776], [1.317, 7.613, 8.512], [9.286, 9.643, 11.437], [0.813, 2.128, 5.781], [0.374, 9.45, 11.139], [2.126, 0.716, 7.674], [6.866, 1.728, 12.129], [3.059, 3.598, 11.688], [6.137, 9.443, 6.06], [7.254, 4.586, 10.185], [1.554, 7.402, 10.082], [4.069, 10.301, 11.195], [8.957, 3.276, 11.811], [0.865, 5.887, 14.716], [5.452, 5.758, 7.183], [8.389, 1.939, 12.538], [3.242, 7.932, 6.392], [4.287, 6.706, 6.576], [5.486, 9.649, 10.757], [4.372, 2.923, 6.585], [5.309, 5.519, 8.79], [1.489, 3.325, 11.761], [6.026, 5.728, 15.693], [5.318, 1.411, 20.574], [7.494, 5.753, 19.96], [2.141, 3.177, 23.471], [3.891, 4.592, 23.957], [3.565, 6.301, 19.219], [9.103, 3.121, 21.312], [3.89, 9.839, 23.97], [5.645, 5.704, 23.677], [5.529, 8.003, 21.369], [9.14, 3.174, 23.475], [0.39, 4.589, 23.957], [2.011, 8.193, 21.37], [0.02, 5.572, 17.692], [2.14, 0.452, 23.674], [9.091, 8.304, 21.342], [3.89, 8.465, 25.442], [0.511, 0.324, 20.124], [7.387, 3.216, 25.43], [3.91, 0.092, 20.01], [4.777, 8.953, 16.109], [9.142, 1.923, 25.059], [2.14, 8.425, 23.487], [3.887, 3.22, 25.428], [0.392, 9.837, 23.97], [2.532, 1.595, 20.274], [7.39, 7.133, 21.523], [2.09, 9.613, 19.959], [0.297, 5.774, 20.054], [4.043, 0.053, 18.016], [7.393, 4.589, 23.96], [0.39, 6.023, 25.488], [7.398, 9.606, 21.906], [3.891, 0.78, 25.487], [5.638, 3.179, 23.473], [5.638, 8.427, 23.487], [0.244, 1.989, 21.188], [7.376, 4.471, 21.782], [0.391, 0.779, 25.489], [0.394, 3.218, 25.428], [9.098, 9.924, 20.007], [2.141, 7.17, 25.066], [3.965, 3.958, 21.748], [7.396, 6.023, 25.49], [9.14, 0.446, 23.679], [5.643, 0.452, 23.676], [2.148, 4.656, 19.774], [9.17, 4.474, 19.829], [7.118, 5.769, 17.893], [0.283, 7.083, 21.65], [9.142, 5.702, 23.672], [9.139, 8.423, 23.486], [3.891, 6.024, 25.486], [5.8, 3.136, 21.376], [7.389, 9.837, 23.972], [5.641, 1.927, 25.058], [0.38, 4.429, 21.775], [2.1, 3.273, 21.234], [7.512, 1.865, 21.662], [2.785, 1.978, 15.189], [2.142, 1.928, 25.056], [3.892, 9.528, 21.828], [2.14, 5.704, 23.672], [9.112, 7.022, 19.717], [1.707, 7.134, 19.559], [7.248, 0.326, 20.34], [7.391, 0.778, 25.492], [9.142, 7.17, 25.066], [0.391, 8.465, 25.442], [5.643, 7.172, 25.068], [3.652, 7.035, 21.24], [7.386, 8.464, 25.444], [8.561, 2.367, 16.636], [6.595, 1.006, 18.181], [2.06, 10.384, 13.724], [8.628, 1.984, 19.399], [5.54, 6.384, 19.987], [0.582, 0.155, 18.086], [0.886, 9.814, 16.866], [7.41, 2.5, 18.111], [9.082, 3.023, 15.265], [0.619, 6.594, 16.439], [9.104, 6.904, 15.642], [5.971, 5.115, 17.118], [7.582, 6.557, 14.889], [1.456, 1.296, 14.428], [0.07, 2.796, 15.258], [3.862, 8.123, 18.344], [2.373, 9.433, 16.661], [0.391, 0.101, 15.666], [6.292, 3.6, 16.955], [0.371, 9.649, 21.828], [8.537, 4.403, 15.175], [5.765, 9.41, 19.96], [2.259, 6.621, 16.873], [6.599, 3.61, 19.474], [1.054, 2.214, 12.828], [6.975, 8.095, 14.72], [0.182, 8.43, 16.929], [4.59, 5.258, 17.721], [7.688, 6.117, 13.091], [3.908, 9.223, 17.24], [8.925, 8.302, 12.309]]}, "run_times": ["melt and quench of 2 cells with the learned potential PET-MAD, 64 runs (174 atoms): 2,265 to 5,448 s each on 4 vCPUs (AMD EPYC, Intel Xeon).", "r²SCAN relaxation, 127 runs (174 atoms): 117 to 1,138 s each on 16 vCPUs (AMD EPYC, Intel Xeon).", "HSE06 single point, 4 runs (174 atoms): 547 to 857 s each on 16 vCPUs (AMD EPYC)."]}